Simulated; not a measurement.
{"formula": "LiCoO2", "space_group": "R-3m", "property": "relaxed structure and ground state", "method": {"name": "revPBE", "program": "dft", "in_general": "The crystal is relaxed with density functional theory in a plane-wave PAW code, using revPBE, a GGA functional, with spin. DFT starts from a learned potential's guess (PET-MAD or PET-OMat) where that lies near the starting structure, and from the starting structure too where the guess goes far. A few collinear magnetic orders are tried wherever a moment survives, and the relaxation keeps the starting symmetry unless such an order lowers it. All this is at 0 K, for perfectly ordered crystals, without zero-point energy, spin–orbit coupling, a Hubbard U or long-range dispersion forces."}, "structure": {"cell": {"a": 2.869, "c": 14.194}, "sites": [["Li", "3a", 0, 0, 0], ["Co", "3b", 0, 0, 0.5], ["O", "6c", 0, 0, 0.2386]], "relaxed_in": "revPBE", "starting_structure": "a measured one from the Crystallography Open Database", "before_relaxation": {"space_group": "R-3m", "cell": {"a": 2.815, "c": 14.052}, "sites": [["Li", "3a", 0, 0, 0], ["Co", "3b", 0, 0, 0.5], ["O", "6c", 0, 0, 0.2397]]}}, "values": {"volume_Å3_per_atom": 8.43, "density_g_per_cm3": 4.82, "formation_energy_eV_per_atom": -1.344, "band_gap_eV": 1.03, "least_direct_gap_eV": 1.07, "magnetic_order": "none"}, "measured": ["Measured at 298 K: a = 2.815 Å and c = 14.052 Å (Lin et al., Crystal Growth & Design, 2012; COD 4505482). The relaxed volume is 4.9% larger. In the measured cell, the relaxed fractional coordinates put every atom within 0.02 Å of its measured place."], "notes_on_the_results": {"notes": ["Relaxed LiCoO₂: space group R-3m, 4 atoms in the primitive cell, 8.43 Å³ per atom, 4.82 g/cm³", "Neighbours: Li has 6 O at 2.13 Å [LiO₆ octahedron, angles 84 to 96°]. Co has 6 O at 1.95 Å [CoO₆ octahedron, angles 85 to 95°]. O has 3 Co at 1.95 Å and 3 Li at 2.13 Å. The shortest Li–Li distance is 2.87 Å, Co–Co 2.87 Å and Li–Co 2.89 Å.", "Formation energy: −1.344 eV per atom, from bcc Li (space group Im-3m), ferromagnetic hcp Co (space group P6_3/mmc) and O₂ molecules.", "Magnetism: no moments. No lower state came from starting with parallel or opposed spins.", "Band gap (revPBE): 1.03 eV, indirect, from a point near k = (0.19, 0, 1.19) to a point near k = (0.28, 0, 1.1). At their nearest, the two edges' k-points lie 0.22 Å⁻¹ apart. The least direct gap is 1.07 eV, at a point near k = (0.26, 0, 1.09). Here k is in the reciprocal axes of the conventional cell."]}, "run_times": {"this_calculation": ["revPBE single point, 8 runs: from 1 s (4 atoms, 196 k-points, light settings) to 43 s (8 atoms, 256 k-points, spin-polarised, light settings) on 4 vCPUs (Intel Xeon), summing to 2.3 min.", "revPBE relaxation (4 atoms, 256 k-points, 6 steps): 3 s on 4 vCPUs (Intel Xeon).", "revPBE single point with band energies, 3 runs (4 atoms, 256 k-points): from 1 s (bands at 23 k-points) to 2 s (bands at 156 k-points) on 4 vCPUs (Intel Xeon), summing to 4 s.", "Together these used 9.7 vCPU-minutes."]}}